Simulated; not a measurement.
{"formula": "Al2Si2O7", "space_group": "C2/c", "property": "point defect", "of": {"defect": "Si on Al's site"}, "method": {"name": "HSE06 supercell at one k-point, with the atoms held where r²SCAN left them after a search in PBEsol, and corrected for its size", "program": "VASP 6.6.1, with our DFT code for the band gap and the permittivities, and pydefect 0.10.1 for the correction", "known_error": "This sort of defect wasn't checked systematically, but donors' levels deeper than 0.1 eV were 0.3 eV from measured ones on average, and anion vacancies' 0.5 eV."}, "notes": ["Charges from +1 to −3 were calculated, in a supercell of 88 atoms whose images lie 9.5 Å apart. There, at one mean-value k-point, away from Γ, VASP relaxed 20 defect structures with PBEsol, and then, with r²SCAN, the best at each charge that the defect held. A relaxation stops, often at its first step in the second functional, once it is predicted to gain under 4 meV more in the first or 8 meV in the second, and that gain is counted. One that runs out of steps may have up to 50 meV left. The size correction (after Kumagai and Oba) uses a static permittivity of 5.7 to 7.1 by axis.", "Only the nearest neighbours are listed, so longer bonds may be left out.", "The remaining notes are on the crystal's structure and ground state.", "The gap in r²SCAN is typically 20 to 30% too narrow, by our tests."], "caution": "Some of these results are doubtful; see the notes after them.", "structure": {"cell": {"a": 6.91, "b": 7.656, "c": 9.4, "beta": 111.5}, "sites": [["Al", "8f", 0.1753, 0.0743, 0.4782], ["Si", "8f", 0.2386, 0.2533, 0.7953], ["O", "4e", 0, 0.6817, 0.25], ["O", "8f", 0.1078, 0.0901, 0.1055], ["O", "8f", 0.2144, 0.4209, 0.106], ["O", "8f", 0.2192, 0.2685, 0.366]], "relaxed_in": "r²SCAN", "starting_structure": "a calculated one from the Materials Project"}, "values": {"host_band_gap_eV": 7.19, "stable_charges": [1, 0, -1, -2, -3], "transition_levels": [{"charges": "+1/0", "above_valence_band_eV": 6.31, "below_conduction_band_eV": 0.88}, {"charges": "0/-1", "above_valence_band_eV": 6.33, "below_conduction_band_eV": 0.86}, {"charges": "-1/-2", "above_valence_band_eV": 6.48, "below_conduction_band_eV": 0.71}, {"charges": "-2/-3", "above_valence_band_eV": 6.83, "below_conduction_band_eV": 0.36}]}, "ground_state": {"method": "r²SCAN", "program": "our DFT code", "energy_above_hull_meV_per_atom": 8, "magnetic_order": "none"}, "notes_on_the_results": {"notes": ["VASP then ran HSE06 on five of the defect's structures and on the perfect cell, with the atoms held. Those are the states that were stable in r²SCAN or might become so, and the hybrid hasn't tested any other charge. The valence-band top is the perfect cell's highest level, moved by r²SCAN's step from its k-point to the true top, and the gap of 7.2 eV is HSE06's by our DFT code.", "As the Fermi level rises through the gap, the defect's charge goes from +1 to 0, then −1, then −2, then −3. (+1/0) lies 6.31 eV above the valence-band top and 0.88 eV below the conduction-band bottom. (0/−1) lies 6.33 eV above the valence-band top and 0.86 eV below the conduction-band bottom. (−1/−2) lies 6.48 eV above the valence-band top and 0.71 eV below the conduction-band bottom. (−2/−3) lies 6.83 eV above the valence-band top and 0.36 eV below the conduction-band bottom.", "Counting from the valence-band top, the study from r²SCAN's energies, in the same gap, has (+1/0) at 6.25 eV; (0/−1) at 6.38 eV; (−1/−2) at 6.42 eV; (−2/−3) at 6.95 eV.", "At a charge of +1, it has 5 O at 1.64 to 1.82 Å, where Al had 5 O at 1.74 to 1.91 Å. At a charge of 0, with one unpaired electron and 53% of the atoms' spin on one Si, it has 5 O at 1.69 to 1.92 Å, where Al had 5 O at 1.74 to 1.91 Å. At a charge of −1, it has 4 O at 1.77 to 2.02 Å, where Al had 5 O at 1.74 to 1.91 Å (of which 1 O is now 2.76 Å away), and one O atom has moved 1.4 Å away from the defect's site. At a charge of −2, with one unpaired electron and 46% of the atoms' spin on one Si, it has 2 O at 1.60 to 1.91 Å, where Al had 5 O at 1.74 to 1.91 Å (of which 3 O are now 2.50 to 2.80 Å away), and lies 1.1 Å off the site, and one O atom has moved 1.7 Å off its site. At a charge of −3, it has 1 O at 1.64 Å, where Al had 5 O at 1.74 to 1.91 Å (of which 4 O are now 2.30 to 3.19 Å away), and lies 1.4 Å off the site, and one O atom has moved 1.8 Å away from the defect's site.", "The charges 0 and −1 are stable by 0.08 eV at most, which is within this method's error, so they may not all be stable. HSE06 often makes so wide a gap too narrow, by a few tenths of an eV or, in the widest, by over 2 eV, so levels may lie further from one edge or both than is given, and one just inside the true gap may be missed."]}, "run_times": {"this_property": ["Our DFT code, r²SCAN single point (22 atoms, 45 k-points): 8 s on 4 vCPUs (AMD EPYC).", "Our DFT code, HSE06 single point (22 atoms, 30 k-points): 32 s on 16 vCPUs (AMD EPYC).", "Our DFT code, r²SCAN single point with band energies (22 atoms, 108 k-points, bands at 4 k-points): 6 s on 16 vCPUs (AMD EPYC).", "Our DFT code, r²SCAN DFPT Γ-point phonons, permittivity and Born charges with their ground state (22 atoms, 45 k-points, further k-points of its own for the field's response): 4 s on one H100 GPU.", "pydefect, finite-size charge corrections, 26 runs: 2 to 3 s each on 4 vCPUs, summing to 57 s.", "Its runs, timed or not, include those on the perfect crystal, and the semilocal search for the defect's structures."]}}